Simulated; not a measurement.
{"formula": "Ni2PdCu9", "space_group": "P4/mmm", "property": "electric field gradients and quadrupole couplings", "method": {"name": "r²SCAN", "program": "our DFT code", "known_error": "In our tests on 74 crystals, 83 quadrupole couplings of various elements lay typically 10% from the measured ones, and within 25% four times in five, though small ones can be far off."}, "notes": ["The gradients are for atoms at rest. Vzz is the tensor's principal value of largest size. A coupling is the size of eQVzz/h, for the isotope's tabulated quadrupole moment Q (Stone, IAEA, INDC(NDS)-0833, 2021). A site's number counts its element's sites in the structure's order.", "The gradient at Pd is what is left of large parts that cancel. In our repeats of gradients over 0.3 × 10²¹ V/m² that passed our other checks, our DFT code's and VASP's sizes differed by over a quarter at 3 of 36 sites of Pd and 12 of 55 of Pt."], "caution": "Some of these results are doubtful; see the notes after them.", "structure": {"cell": {"a": 3.598, "c": 10.708}, "sites": [["Ni", "2g", 0, 0, 0.3382], ["Pd", "1a", 0, 0, 0], ["Cu", "1c", 0.5, 0.5, 0], ["Cu", "2e", 0, 0.5, 0.5], ["Cu", "2h", 0.5, 0.5, 0.3383], ["Cu", "4i", 0, 0.5, 0.1764]], "relaxed_in": "r²SCAN", "starting_structure": "a calculated one from the Alexandria database"}, "values": {"sites": {"Ni": {"Vzz_1e21_V_per_m2": null}, "Pd": {"Vzz_1e21_V_per_m2": -0.28, "asymmetry": 0.0, "isotope": "105Pd", "quadrupole_coupling_size_MHz": 4.4, "highest_NQR_line_MHz": 1.32}, "Cu1": {"Vzz_1e21_V_per_m2": 2.99, "asymmetry": 0.0, "Vzz_axis": "along c", "isotope": "63Cu", "quadrupole_coupling_size_MHz": 15.9, "highest_NQR_line_MHz": 7.95}, "Cu2": {"Vzz_1e21_V_per_m2": 1.49, "asymmetry": 0.08, "Vzz_axis": "at right angles to c", "isotope": "63Cu", "quadrupole_coupling_size_MHz": 7.94, "highest_NQR_line_MHz": 3.98}, "Cu3": {"Vzz_1e21_V_per_m2": 1.5, "asymmetry": 0.0, "Vzz_axis": "along c", "isotope": "63Cu", "quadrupole_coupling_size_MHz": 7.99, "highest_NQR_line_MHz": 3.99}, "Cu4": {"Vzz_1e21_V_per_m2": 2.03, "asymmetry": 0.01, "Vzz_axis": "at right angles to c", "isotope": "63Cu", "quadrupole_coupling_size_MHz": 10.8, "highest_NQR_line_MHz": 5.41}}}, "ground_state": {"method": "r²SCAN", "program": "our DFT code", "energy_above_hull_meV_per_atom": 26, "magnetic_order": "none"}, "notes_on_the_results": {"notes": ["In 10²¹ V/m², Vzz comes out as −0.19 (asymmetry 0.00) at Ni. That isn't given as a value, since it changes much with the k-points.", "By Löwdin's projections, Cu1's d orbitals hold 9.79 electrons, and dxy + dx²−y² − (dxz + dyz)/2 − dz² is 0.00, with z along the axis of Vzz; Cu3's d orbitals hold 9.78 electrons, and dxy + dx²−y² − (dxz + dyz)/2 − dz² is −0.01, with z along the axis of Vzz; Cu4's d orbitals hold 9.79 electrons, and dxy + dx²−y² − (dxz + dyz)/2 − dz² is 0.00, with z along the axis of Vzz. These counts move charge from anions to cations, so they compare only between sites with like neighbours, and to about 0.03 electron. A positive imbalance makes Vzz more positive, but uneven p orbitals, which aren't counted, often outweigh it.", "At Pd, a coarser mesh of k-points may change the gradient by up to a quarter, or by 0.04 × 10²¹ V/m² where it is small."]}, "run_times": {"this_property": ["Our DFT code, r²SCAN single point with electric field gradients (12 atoms, 1,296 k-points): 20 s on 16 vCPUs (AMD EPYC).", "Our DFT code, r²SCAN single point with electric field gradients (12 atoms, 600 k-points): 41 s on 4 vCPUs (AMD EPYC).", "Our DFT code, r²SCAN single point (12 atoms, 600 k-points): 47 s on 4 vCPUs (AMD EPYC).", "Together these used 11 vCPU-minutes."]}}